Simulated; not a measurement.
{"material": "amorphous Sb₁₄Ge₁₃Te₇₃", "family": "selector and phase-change alloys", "design": {"base": "Te", "second": "Ge", "second_percent": 13, "third": "Sb", "third_percent": 14, "fourth": null, "fourth_percent": 0}, "nominal_atomic_percent": {"Ge": 13.0, "Sb": 14.0, "Te": 73.0}, "method": "One cell of this glass, which learned potentials quenched from the melt and DFT then relaxed. One cell's values scatter about the glass's. The melts were cooled under a load, which was chosen to bring six trial glasses near their measured densities. So fast a quench leaves more disorder than a real glass has, and the composition may really crystallise or unmix. The cells were relaxed in r²SCAN+rVV10 at one k-point, without spin, first by VASP and then more tightly by our DFT code, which moved this cell's atoms by up to 1.26 Å. The density, the neighbours, the spectrum and HSE06's levels are our DFT code's, of the cells as it left them. The moduli, the formation energy and any dielectric constant are VASP's, of the cells as VASP had left them. A cell counts as relaxed if no force is over 0.15 eV/Å. A learned potential proposes how the ions follow a strain or a field, and directions in which it slides are pinned. That can leave one cell's modulus a fifth too high. The moduli are Voigt's averages, an upper bound. Neighbours are counted within 0.4 Å of the sum of their covalent radii but not across four-membered rings, and their means are over the atoms. The mean bond length averages each kind of bond's median. The formation energy is from the elements' crystals and molecules, whose runs had their own cutoff and k-meshes, with no correction. The electrons' responses are plain r²SCAN's. The spectrum is our DFT code's, of independent electrons on a 2×2×2 mesh, with the empty bands raised by HSE06's shift. Tauc's line is fitted where α is 100,000 to 400,000 per cm. The index is at 1550 nm, from that spectrum alone. The index leaves out the defects' absorption, below the Tauc gap or under 0.25 eV in r²SCAN. A nearly gapless cell's index can be a fifth from the others'.", "check_against_measurements": {"summary": "Against measurements on chalcogenide films and glasses, this method's mean error, and its root-mean-square error in a change, were: density 3% low and 4% (32 cases, and 1 with no value); Young's modulus 14% low and 20% (32 cases); index 7% high and 11% (18 cases); dielectric constant κ 4% high and 24% (8 cases, and 2 with no value); Tauc gap 22% low and 29% (27 cases). Over amorphous materials of all sorts, they were 1% high and 2% for 50 bond lengths, and 1% high and 13% for 53 coordination numbers. Between like materials the Tauc gap did no better than predicting no change. There were too few cases to judge dielectric constant κ. No formation energy or thermal conductivity was compared. The check didn't have our DFT code's relaxation, spectra and levels, so the errors with those are untested.", "properties": {"density": {"bar": "met", "least_change_taken_as_resolved": "10%"}, "Young's modulus": {"bar": "missed, with an error in a change of 20%, against a bar of 13% and 44% for predicting no change", "least_change_taken_as_resolved": "22%"}, "refractive index": {"bar": "missed, with an error in a change of 11%, against a bar of 3.5% and 22% for predicting no change", "least_change_taken_as_resolved": "13%"}, "mean bond length": {"bar": "missed, with an error in a change of 2.7% among films, against a bar of 2% and 22% for predicting no change", "least_change_taken_as_resolved": "4%"}, "mean coordination number": {"bar": "missed, with an error in a change of 13% (15% among films), against a bar of 10% and 69% for predicting no change", "least_change_taken_as_resolved": "17%"}}, "failed": {"Tauc gap, between like materials": "an error in a change of 29%, against a bar of 9% and 24% for predicting no change"}}, "atoms_in_the_cell": {"Ge": 13, "Sb": 14, "Te": 73}, "density_g_per_cm3": 5.76, "youngs_modulus_gpa": null, "mean_coordination": 2.64, "mean_bond_length_angstrom": 2.821, "formation_energy_ev_per_atom": 0.049, "refractive_index": 5.008, "tauc_gap_ev": 0.425, "bulk_modulus_gpa": null, "shear_modulus_gpa": null, "hse06_gap_between_levels_at_gamma_ev": null, "failures": ["It gave no response to a field. As VASP had left it, its gap in r²SCAN is under 0.25 eV, which is too narrow for a finite field."], "structure_from_the_learned_potential": {"cubic_cell_side_angstrom": 14.972, "positions_angstrom": {"Ge": [[9.362, 6.092, 10.962], [14.888, 1.974, 1.924], [10.52, 10.193, 3.882], [2.628, 14.469, 11.344], [13.455, 10.538, 5.801], [0.269, 5.784, 13.805], [8.017, 10.976, 1.121], [10.021, 1.842, 6.484], [1.223, 2.438, 13.46], [5.666, 7.019, 2.848], [13.383, 12.945, 9.102], [6.984, 12.742, 4.254], [9.618, 5.24, 1.571]], "Sb": [[10.282, 13.233, 6.586], [1.926, 11.257, 7.872], [13.936, 8.24, 2.18], [10.232, 10.021, 11.096], [7.066, 4.232, 5.075], [0.769, 11.868, 1.522], [2.294, 0.427, 7.176], [6.366, 8.072, 6.734], [11.425, 5.652, 8.096], [12.314, 2.374, 13.964], [8.602, 0.214, 13.557], [13.89, 8.791, 9.506], [5.182, 13.394, 14.209], [5.999, 3.782, 0.863]], "Te": [[3.156, 7.768, 1.484], [0.698, 6.202, 3.287], [12.947, 11.505, 1.055], [8.89, 8.158, 12.753], [6.146, 1.475, 5.981], [3.578, 1.702, 12.484], [0.743, 1.986, 8.97], [9.862, 12.061, 13.073], [13.47, 3.193, 5.51], [9.094, 13.174, 1.968], [7.678, 2.899, 13.236], [11.672, 11.029, 8.065], [4.045, 11.309, 0.974], [4.109, 5.424, 13.238], [10.835, 0.862, 11.745], [1.677, 4.054, 0.499], [0.78, 14.204, 3.258], [11.298, 0.167, 0.509], [8.079, 11.067, 9.25], [6.544, 14.799, 11.669], [12.322, 13.265, 12.195], [12.823, 6.098, 0.059], [11.901, 8.283, 4.929], [3.495, 14.59, 3.272], [0.857, 8.612, 0.036], [5.49, 12.224, 6.589], [8.554, 13.886, 8.95], [8.314, 3.004, 2.373], [9.453, 7.58, 8.596], [0.043, 13.05, 6.76], [6.003, 10.518, 2.793], [14.342, 5.886, 5.701], [3.508, 10.923, 5.164], [3.726, 0.732, 0.685], [2.821, 6.297, 9.27], [13.986, 11.203, 13.38], [7.011, 11.054, 13.69], [7.257, 6.33, 0.615], [14.526, 3.741, 11.978], [0.829, 7.246, 10.972], [6.173, 5.386, 11.336], [2.813, 12.292, 12.723], [9.888, 9.243, 1.513], [0.62, 10.135, 3.728], [14.734, 0.536, 14.537], [1.162, 2.474, 4.823], [0.501, 8.85, 7.035], [10.428, 4.243, 5.546], [12.316, 0.942, 2.951], [2.121, 4.405, 6.728], [8.413, 2.182, 8.509], [3.833, 13.921, 9.103], [12.727, 3.793, 1.737], [6.245, 8.233, 11.115], [7.864, 7.163, 4.399], [4.644, 4.55, 3.529], [12.825, 8.676, 12.468], [11.976, 12.368, 3.965], [8.774, 0.318, 4.787], [12.135, 0.485, 7.157], [4.107, 8.81, 9.213], [10.654, 3.421, 9.744], [5.698, 11.285, 10.658], [0.13, 0.007, 10.78], [12.087, 6.087, 11.081], [4.15, 2.62, 7.728], [9.95, 4.415, 13.905], [8.482, 10.784, 5.429], [0.2, 11.2, 10.289], [6.017, 5.449, 7.611], [6.807, 14.7, 1.331], [4.419, 8.154, 13.966], [3.863, 8.089, 5.345]]}}, "structure_relaxed_by_dft": {"cubic_cell_side_angstrom": 15.109, "positions_angstrom": {"Ge": [[9.151, 6.017, 11.219], [15.041, 1.997, 1.904], [10.895, 10.369, 3.822], [2.677, 14.314, 11.402], [13.845, 10.743, 5.768], [0.071, 5.67, 13.765], [8.171, 10.836, 1.07], [10.026, 2.025, 6.749], [1.214, 2.442, 13.342], [5.614, 7.286, 2.851], [13.709, 12.827, 9.138], [7.295, 12.755, 4.306], [9.596, 5.496, 1.417]], "Sb": [[10.286, 13.519, 6.846], [2.163, 11.193, 7.896], [14.176, 8.6, 2.382], [10.089, 10.018, 11.084], [7.148, 4.482, 5.092], [0.823, 12.34, 1.597], [2.385, 0.336, 7.327], [6.842, 8.267, 6.576], [11.57, 5.813, 8.423], [12.305, 2.671, 14.172], [8.695, 0.122, 13.729], [13.981, 8.931, 9.211], [5.313, 13.309, 14.504], [6.172, 3.792, 0.95]], "Te": [[3.045, 7.43, 1.273], [0.682, 6.41, 3.365], [13.173, 12.142, 1.135], [8.583, 8.337, 12.778], [6.122, 1.626, 6.431], [3.533, 1.518, 12.435], [0.62, 1.677, 9.145], [9.789, 12.063, 13.043], [13.699, 3.211, 5.546], [9.276, 13.092, 1.77], [7.775, 2.768, 13.248], [12.036, 10.641, 8.105], [4.125, 11.326, 1.284], [4.374, 4.932, 12.995], [10.965, 0.748, 11.812], [1.839, 4.283, 0.037], [0.977, 14.722, 3.379], [11.28, 0.513, 0.511], [7.868, 11.025, 9.302], [6.423, 14.865, 12.106], [12.123, 13.322, 12.075], [13.115, 6.466, 0.018], [12.386, 8.392, 4.746], [3.749, 14.819, 3.127], [0.897, 9.693, 14.903], [5.8, 12.359, 6.603], [8.623, 13.699, 9.208], [8.544, 3.207, 2.425], [9.258, 7.369, 8.731], [0.24, 13.056, 6.876], [6.231, 10.546, 2.924], [14.644, 5.86, 5.872], [3.638, 11.314, 5.228], [3.887, 0.683, 0.545], [1.673, 6.11, 10.206], [14.267, 11.581, 13.615], [6.938, 10.796, 13.804], [7.131, 6.445, 0.508], [14.752, 3.938, 11.793], [1.015, 7.865, 12.487], [6.217, 5.266, 10.858], [3.019, 12.227, 12.912], [10.267, 9.339, 1.479], [0.855, 10.475, 3.725], [14.763, 0.744, 14.588], [1.466, 2.481, 5.168], [0.698, 8.875, 6.894], [10.838, 4.257, 5.688], [12.552, 1.257, 2.915], [2.065, 4.247, 7.291], [8.156, 2.698, 8.47], [3.928, 13.807, 9.182], [12.843, 4.078, 1.627], [5.697, 8.18, 10.707], [8.153, 7.155, 4.317], [4.815, 4.665, 3.442], [12.903, 8.826, 12.215], [12.292, 12.576, 4.09], [8.915, 0.279, 5.088], [11.981, 0.583, 7.69], [3.253, 8.205, 9.209], [10.511, 3.646, 9.979], [5.541, 11.232, 10.96], [0.116, 14.701, 10.917], [12.131, 6.273, 11.358], [4.153, 2.448, 8.293], [9.878, 4.506, 13.946], [8.831, 10.77, 5.394], [0.353, 11.092, 10.359], [5.411, 5.864, 7.036], [7.07, 14.746, 1.363], [4.028, 7.616, 13.788], [4.194, 8.266, 5.525]]}}, "structure_as_vasp_had_left_it": {"cubic_cell_side_angstrom": 15.117, "positions_angstrom": {"Ge": [[9.584, 6.212, 10.981], [14.999, 1.729, 1.98], [10.694, 10.325, 3.889], [2.552, 14.604, 11.417], [13.636, 10.69, 5.905], [0.104, 5.861, 13.793], [8.09, 10.954, 1.079], [10.088, 1.777, 6.598], [1.1, 2.506, 13.461], [5.743, 7.31, 3.103], [13.576, 13.069, 9.202], [7.113, 12.821, 4.386], [9.752, 5.352, 1.491]], "Sb": [[10.361, 13.303, 6.754], [1.931, 11.188, 8.06], [14.01, 8.471, 2.407], [10.319, 10.284, 11.269], [7.142, 4.21, 5.148], [0.75, 12.092, 1.565], [2.269, 0.419, 7.276], [6.886, 7.981, 6.841], [11.504, 5.604, 7.935], [12.241, 2.393, 14.092], [8.647, 0.256, 13.753], [13.893, 8.943, 9.733], [5.217, 13.433, 14.432], [6.162, 4.006, 0.91]], "Te": [[3.354, 7.722, 1.192], [0.587, 6.391, 3.367], [13.111, 11.936, 1.102], [8.941, 8.337, 12.74], [6.173, 1.523, 6.105], [3.477, 1.737, 12.507], [0.65, 2.001, 9.032], [9.902, 12.319, 13.197], [13.73, 3.183, 5.287], [9.109, 13.179, 1.996], [7.79, 2.97, 13.326], [11.852, 11.108, 8.146], [4.049, 11.338, 1.168], [4.35, 5.397, 13.213], [10.82, 0.859, 11.804], [1.686, 4.287, 0.174], [0.966, 14.405, 3.297], [11.164, 0.317, 0.572], [8.082, 11.097, 9.417], [6.394, 14.881, 12.102], [12.366, 13.524, 12.345], [12.93, 6.261, 0.003], [12.117, 8.38, 4.925], [3.761, 14.692, 3.023], [0.897, 8.483, 0.123], [5.601, 12.207, 6.695], [8.612, 13.843, 9.099], [8.488, 3.114, 2.315], [9.603, 7.652, 8.47], [0.133, 13.056, 6.887], [6.112, 10.599, 2.864], [14.457, 5.896, 5.767], [3.628, 10.825, 5.33], [3.798, 0.797, 0.531], [2.358, 6.08, 9.934], [14.183, 11.439, 13.575], [7.021, 11.092, 13.769], [7.377, 6.552, 0.66], [14.492, 3.863, 12.009], [0.662, 7.731, 11.632], [6.314, 5.315, 11.209], [2.905, 12.447, 12.844], [10.097, 9.339, 1.506], [0.64, 10.344, 3.778], [14.832, 0.595, 14.625], [1.35, 2.644, 4.768], [0.423, 8.831, 7.269], [10.659, 4.107, 5.516], [12.532, 1.009, 2.921], [2.099, 4.346, 6.96], [8.505, 2.325, 8.593], [3.749, 13.991, 9.182], [12.95, 3.926, 1.579], [6.17, 8.18, 10.948], [8.125, 7.156, 4.417], [4.784, 4.753, 3.556], [13.01, 8.985, 12.785], [12.176, 12.49, 4.076], [8.766, 0.294, 4.907], [12.184, 0.418, 7.313], [3.68, 8.422, 9.445], [10.781, 3.538, 9.748], [5.66, 11.272, 10.813], [0.018, 0.015, 10.873], [12.36, 6.33, 10.978], [4.116, 2.565, 7.93], [10.045, 4.547, 13.895], [8.62, 10.819, 5.438], [0.256, 11.374, 10.473], [6.022, 5.425, 7.546], [6.927, 14.82, 1.335], [4.553, 8.149, 13.751], [4.161, 8.028, 5.526]]}}, "notes_on_the_results": {"why_null": "Values of hse06_gap_between_levels_at_gamma_ev, youngs_modulus_gpa, bulk_modulus_gpa and shear_modulus_gpa that aren't known to be sound are left out."}, "run_times": ["melt and quench on a learned NEP in LAMMPS, and an anneal on PET-MAD-S 1.6, 6 runs (100 atoms): 741 to 1,297 s each on 4 vCPUs (AMD EPYC, Intel Xeon).", "r²SCAN+rVV10 relaxation in our DFT code, 4 runs (100 atoms): 74 to 293 s each on 8 vCPUs (AMD EPYC).", "r²SCAN optical spectrum and HSE06 levels in our DFT code, 4 runs (100 atoms): 137 to 270 s each on 16 vCPUs (AMD EPYC)."]}